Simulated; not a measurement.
{"reaction": "HfCl4(OMe2) → HfCl4 + Me2O", "what": "Loss of OMe2 from tetrachloro(dimethyl ether)hafnium as a neutral molecule, in the gas", "ligands": {"OMe2": "dimethyl ether"}, "about": "Each species is calculated as one uncharged molecule in vacuum, in its lowest form found, whatever its form in a real solid, liquid or vapour. Molecules are chosen to fill series, and some have never been made.", "series": ["Loss of OMe2 from MCl4(OMe2) as a neutral molecule, in the gas", "Loss of L from HfCl4L as a neutral molecule, in the gas", "Loss of OMe2 from Hf(OMe2)Z4 as a neutral molecule, in the gas"], "method": {"program": "The DFT code, in Gaussian basis sets, with all electrons and scalar relativity (X2C).", "structures": "Shapes, conformers and spins were searched with the learned potential OrbMol-v2. The lowest few of each spin were then relaxed in PBE0-D3(BJ), which also gave the harmonic vibrations. That used x2c-TZVPPall on C and H, and the energies' basis on other atoms.", "energies": "Single points on those structures, each with a search for lower electronic states, in x2c-TZVPPall (quadruple zeta from K on) with added diffuse functions, and with no counterpoise correction. Open shells are unrestricted, and so is a singlet where that lowers it. Each species has the spin that is lowest in ωB97M-V, which is the main method. ωB97M(2) is a double hybrid.", "CCSD(T)": "On restricted Hartree–Fock orbitals, in x2c-TZVPPall, plus MP2's change on going to x2c-QZVPPall with added diffuse functions. Hf to Hg instead have cc-pwCVTZ-PP and cc-pwCVQZ-PP, with core potentials. The valence is correlated, with any shells just under it, and the rest is frozen. It isn't extrapolated to a complete basis.", "thermal_terms": "An ideal gas at 1 bar, of rigid rotors with PBE0-D3(BJ)'s unscaled harmonic vibrations. The entropy of modes under about 100 cm⁻¹ is damped by Grimme's formula. Only one conformer counts, so entropies and free energies of floppy molecules are rough. All the methods share these terms, and the spin–orbit shift.", "charges_and_bond_orders": "Intrinsic charges and spin populations come from the DFT code's own form of intrinsic atomic orbitals, and bond orders are Wiberg–Mayer indices in similar orbitals.", "spin_orbit_coupling": "Its shift is that of self-consistent two-component PBE0, in a triple-zeta basis with spin–orbit core potentials on heavy atoms. A light degenerate radical has its first-order lowering instead, and a free F, Cl or Br atom has its hydride's shift plus that lowering (an atom's from the DFT code's built-in PBE atom)."}, "check_against_measurements": "This reaction counts as unchecked, as the check had too few cases like it. On 25 measured binding enthalpies of neutral ligands (mostly CO on transition metals, and amines and ethers on group 13), ωB97M-V is off by a mean of 13 kJ/mol (12%), and misses the marks that were set beforehand.", "check_of_the_search": "Of 139 random reactions that were searched again, with 2.5 times the effort and other random starts, 0 of 263 species and 2 of 32 saddles came out over 4 kJ/mol lower. The largest fall in a barrier was 41 kJ/mol (13%). The reaction enthalpies moved by a mean of 0.1 kJ/mol (0.04%). That leaves out 1 whose repeat hadn't ended.", "products_less_reactants": {"enthalpy_at_298_K_kJ_per_mol": {"ωB97M-V": 74.1, "PBE0-D3(BJ)": 64.6, "r²SCAN-D4": 65.6, "ωB97M(2)": 76.2, "CCSD(T)": 76.0}, "agreement": "The 5 values agree on its sign. They span 12 kJ/mol, or 16% of ωB97M-V's.", "its_parts_kJ_per_mol": {"ωB97M-V electronic energy": 82.0, "spin–orbit shift": -0.3, "PBE0-D3(BJ) zero-point energy": -7.2, "heating to 298 K": -0.4}, "PBE0-D3(BJ)_entropy_at_298_K_J_per_mol_K": 149, "ωB97M-V_Gibbs_energy_at_1_bar_kJ_per_mol": {"298 K": 30, "500 K": -1, "700 K": -32}, "D3(BJ)_dispersion's_part_of_PBE0's_value_kJ_per_mol": 18.6}, "the_broken_bond_in_PBE0-D3(BJ)": {"ligand": "OMe2", "distances_Å": {"Hf–O": 2.354}, "bond_order": 0.28, "relaxed_force_constant_N_per_m": 64, "ligand's_intrinsic_charge_e": 0.15, "ligand's_Bader_charge_e": 0.04, "electronic_energy_to_part_the_unrelaxed_fragments_kJ_per_mol": 113, "their_relaxation_afterwards_kJ_per_mol": {"the rest": -36, "the ligand": -4}}, "ceilings_on_the_rate": {"method": "A rough ceiling, as no path was searched: the equilibrium constant, times the rate at which the two products would rejoin if every collision of hard spheres 5 Å across did so, and at most kT/h. A barrier to rejoining, a change of spin or the need to line up makes the real rate lower, perhaps by powers of ten. It's the forward rate alone, in the high-pressure limit, so a small molecule at a reactor's pressure can be far slower, and a surface far faster. The rates aren't checked against measurements, and an error of 10 kJ/mol changes one 8-fold at 300 °C. The methods share their entropies, whose error can be tenfold too, and isn't in the spread.", "200 °C": {"log10_of_the_rate_per_s": {"ωB97M-V": 9.5, "PBE0-D3(BJ)": 10.5, "r²SCAN-D4": 10.4, "ωB97M(2)": 9.2, "CCSD(T)": 9.3}, "spread_across_methods_in_powers_of_ten": 1.3, "in_ωB97M-V": {"set_by": "the products' parting", "ΔH_kJ_per_mol": 71, "log10_of_the_prefactor_of_exp(−ΔH/RT)_per_s": 17.4}}, "300 °C": {"log10_of_the_rate_per_s": {"ωB97M-V": 10.9, "PBE0-D3(BJ)": 11.7, "r²SCAN-D4": 11.7, "ωB97M(2)": 10.7, "CCSD(T)": 10.7}, "spread_across_methods_in_powers_of_ten": 1.1, "in_ωB97M-V": {"set_by": "the products' parting", "ΔH_kJ_per_mol": 70, "log10_of_the_prefactor_of_exp(−ΔH/RT)_per_s": 17.2}}, "400 °C": {"log10_of_the_rate_per_s": {"ωB97M-V": 11.8, "PBE0-D3(BJ)": 12.6, "r²SCAN-D4": 12.5, "ωB97M(2)": 11.7, "CCSD(T)": 11.7}, "spread_across_methods_in_powers_of_ten": 0.9, "in_ωB97M-V": {"set_by": "the products' parting", "ΔH_kJ_per_mol": 68, "log10_of_the_prefactor_of_exp(−ΔH/RT)_per_s": 17.1}}}, "species": [{"species": "HfCl4(OMe2)", "name": "tetrachloro(dimethyl ether)hafnium", "formula": "C2H6Cl4HfO", "spin": "singlet", "starts_relaxed": {"by the learned potential": 40, "by DFT, until clearly higher": 1}, "in_PBE0-D3(BJ)": {"bonds_to_the_centre": [{"ligand": "Cl", "count": 2, "distances_Å": {"Hf–Cl": 2.336}, "bond_order": 0.98, "relaxed_force_constant_N_per_m": 220, "ligand's_intrinsic_charge_e": -0.35}, {"ligand": "Cl", "count": 1, "distances_Å": {"Hf–Cl": 2.348}, "bond_order": 0.96, "relaxed_force_constant_N_per_m": 209, "ligand's_intrinsic_charge_e": -0.37}, {"ligand": "Cl", "count": 1, "distances_Å": {"Hf–Cl": 2.324}, "bond_order": 1.06, "relaxed_force_constant_N_per_m": 237, "ligand's_intrinsic_charge_e": -0.32}, {"ligand": "OMe2", "count": 1, "distances_Å": {"Hf–O": 2.354}, "bond_order": 0.28, "relaxed_force_constant_N_per_m": 64, "ligand's_intrinsic_charge_e": 0.15}], "angles_degrees": {"Cl–Hf–Cl": [97, 117, 119], "Cl–Hf–O": [81, 84, 177]}, "centre's_charge_e": {"intrinsic": 1.24, "Bader": 2.49}, "dipole_moment_D": 5.66, "highest_filled_level_eV": -8.78, "orbital_gap_eV": 7.03, "zero_point_energy_kJ_per_mol": 229.3, "entropy_at_298_K_J_per_mol_K": 484, "strongest_harmonic_infrared_bands_[cm⁻¹,km/mol]": [[351, 42], [371, 232], [933, 104], [1091, 76], [3051, 60]], "atoms_Å": "Hf 0.000 0.000 0.000; Cl 0.543 -0.716 -2.156; Cl -0.612 2.240 0.350; Cl 2.171 0.189 0.807; Cl -0.736 -1.634 1.499; C -2.541 0.588 -2.017; O -2.213 -0.078 -0.796; C -3.299 0.028 0.127; H -2.671 1.657 -1.832; H -1.727 0.424 -2.715; H -3.463 0.160 -2.416; H -3.048 -0.559 1.004; H -3.451 1.074 0.402; H -4.200 -0.372 -0.342"}}, {"species": "HfCl4", "name": "hafnium tetrachloride", "formula": "Cl4Hf", "spin": "singlet", "starts_relaxed": {"by the learned potential": 16, "by DFT, until clearly higher": 3}, "in_PBE0-D3(BJ)": {"bonds_to_the_centre": [{"ligand": "Cl", "count": 4, "distances_Å": {"Hf–Cl": 2.302}, "bond_order": 1.08, "relaxed_force_constant_N_per_m": 263, "ligand's_intrinsic_charge_e": -0.31}], "angles_degrees": {"Cl–Hf–Cl": [109, 110]}, "centre's_charge_e": {"intrinsic": 1.23, "Bader": 2.42}, "dipole_moment_D": 0.0, "highest_filled_level_eV": -9.7, "orbital_gap_eV": 7.6, "zero_point_energy_kJ_per_mol": 12.5, "entropy_at_298_K_J_per_mol_K": 368, "strongest_harmonic_infrared_bands_[cm⁻¹,km/mol]": [[103, 8], [397, 250]], "atoms_Å": "Hf 0.000 0.000 0.000; Cl 0.549 -2.233 0.125; Cl 0.094 0.694 -2.193; Cl 1.488 1.227 1.257; Cl -2.131 0.312 0.813"}}, {"species": "Me2O", "name": "dimethyl ether", "formula": "C2H6O", "smiles": "COC", "spin": "singlet"}], "run_times": ["search over shapes, conformers and spins, with the learned potential OrbMol-v2, 3 runs (5 to 14 atoms): 13 to 88 s each on 4 vCPUs (AMD EPYC).", "PBE0-D3(BJ) relaxations and vibrations, in the DFT code (14 atoms): 305 s on 8 vCPUs (AMD EPYC).", "single points in four functionals, with PBE0's charges and bond orders, in the DFT code (14 atoms): 164 s on 8 vCPUs (AMD EPYC).", "PBE0-D3(BJ) relaxations and vibrations, in the DFT code, 2 runs (5 to 9 atoms): 11 to 268 s each on 4 vCPUs (AMD EPYC).", "single points in four functionals, with PBE0's charges and bond orders, in the DFT code, 2 runs (5 to 9 atoms): 22 to 47 s each on 4 vCPUs (AMD EPYC).", "PBE0 single points without and with spin–orbit coupling, in the DFT code (14 atoms): 19 s on 8 vCPUs (AMD EPYC).", "CCSD(T) in a triple-zeta basis, and MP2 in a quadruple-zeta one, in the DFT code (14 atoms): 346 s on 32 vCPUs (AMD EPYC).", "PBE0 single points without and with spin–orbit coupling, in the DFT code, 2 runs (5 to 9 atoms): 4 to 9 s each on 4 vCPUs (AMD EPYC).", "CCSD(T) in a triple-zeta basis, and MP2 in a quadruple-zeta one, in the DFT code (5 atoms): 23 s on 16 vCPUs (AMD EPYC).", "CCSD(T) in a triple-zeta basis, and MP2 in a quadruple-zeta one, in the DFT code (9 atoms): 9 s on 8 vCPUs (AMD EPYC).", "PBE0-D3(BJ) single points of the two unrelaxed fragments, in the DFT code (5 atoms): 15 s on 4 vCPUs (AMD EPYC)."]}